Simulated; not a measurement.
{"film": "amorphous In–Ga–Zn oxide (In:Ga:Zn = 1:3:6)", "defect": "one added H", "method": "Plane-wave PAW DFT in VASP 6.6.1, with the potentials In_d, Ga_d_GW, Zn, O and H, at 450 eV, in a periodic amorphous cell of about 72 metal atoms, made self-consistent at the one k-point (¼, ¼, ¼). Each run begins with a rough one in PBEsol, which in a charged cell gives a BRMIX warning, as it starts from neutral atoms. Every run is a single point at a structure that r²SCAN relaxed in our DFT code, in a cell that a learned potential had quenched. A defect's structure is a minimum from a search about one site. It needn't be the lowest there, nor its charge the stable one. The cell has one defect for about 100 O, and a uniform background cancels any charge. Its O are matched to the perfect film's by the least movement, which also names any vacant site, and a distance from the defect is from the nearest of that site and its H. r²SCAN and LAK are meta-GGAs, and HSE06 is a screened hybrid. A shift is a core electron's binding energy, as XPS sees it, less its element's mean in the perfect cell. An initial-state shift has no hole, and is that of the depth of r²SCAN's 1s level, for the metals too. A shift with the hole comes from the cost in total energy of taking an electron from one atom's O 1s, In 3d, Ga 2p or Zn 2p shell and out of the cell, while the valence electrons relax, without spin, and the atoms and the other core electrons are held. That cost less the 1s level's depth is set against its mean over eight O, or two atoms of that metal, drawn at random from the perfect cell, and the difference is added to the initial-state shift. A defect's cell is aligned with the perfect one on the levels of the half of the atoms that lie furthest from the defect. The atoms described are any hydroxyl's O, the nearest metal to any H on metal and, where electrons are trapped, the nearby metal or pair of metals whose spheres gain most s electrons in r²SCAN. Beside an H, those must also match the metals that hold the electrons in our DFT code. If that leaves no O or no metal, the most changed one is added, which is that within 4 Å whose 1s level the defect moves most, up or down. In, Ga and Zn count as bonded to O within 2.65, 2.35 and 2.5 Å, and to H within 2.45, 2.2 and 2.25, and H to O within 1.3.", "film's_making": "The film is modelled by 8 cubic, periodic and stoichiometric cells of 154 atoms, with no surface and no hydrogen of their own. A learned potential cooled each from a melt, at 10 K/ps from 1,900 to 700 K, at no pressure. r²SCAN relaxed the cells to zero pressure, though a cube keeps a shear stress of about 1 GPa, and aged them: it put a vacancy (neutral, and +2) or a proton at each O, or a hydride beside each metal atom, relaxed, undid that and relaxed again, and kept any form that was over 0.04 eV lower with no O–O or metal–metal bond. A wider search can still find lower ones. A sputtered or ALD film isn't made so, and its structure may differ.", "known_errors": "An initial-state shift can have the wrong sign beside a defect: in our first 450 or so defects, r²SCAN's hole added 0.4 to 1.0 eV at a hydroxyl, and took 0.3 to 1.0 eV from a metal with trapped electrons, 0.2 ± 0.1 from a hydride's metal and 0.1 ± 0.2 from an O beside a vacancy. Beside a charged defect that was alone, with no free carriers, the shifts would be roughly 0.2 eV higher for each positive charge and lower for each negative one, which can be 100% of them, and that isn't added. The few drawn atoms leave the zero of the shifts with a hole unsure by about 0.04 eV, or 8% of a shift of 0.5 eV. In five defects' cells, a cutoff of 600 eV or four k-points moved r²SCAN's shifts by at most 0.01 eV, or 2% of their mean size. Between gases, such shifts were within about 5% of those of PySCF with all electrons, though each metal had only two or three gases. No larger cell was tried, and no second code has repeated a film.", "lab_check": "Against hydroxyls' measured O 1s shifts in eight crystalline hydroxides and oxyhydroxides, r²SCAN's were 14% (0.16 eV) off on average, mostly too small, which passes our bar of 25%. LAK's and HSE06's were 12% off. In amorphous InGaZnO₄, ZnGa₂O₄ and ZnAl₂O₄, seven separations of O 1s from a metal's line, less the same in that metal's own oxide, were 92% (0.23 eV) off in r²SCAN, which misses that bar, though the sources themselves scatter by 0.1 to 0.3 eV. The shifts of metal–metal bonds in GaSe and InSe had the right sign and were 33% too small, but are too few for a test. No shift at a vacancy or a hydride was checked.", "series": "XPS shifts: added H atoms in amorphous In–Ga–Zn oxide (In:Ga:Zn = 1:3:6)", "cell": {"name": "cell 1, site 139", "atoms_with_no_defect": "In7 Ga21 Zn42 O84", "side_Å": 12.53, "film's_density_g/cm³": 5.44}, "charge": "+1", "hydrogen_is": "a hydroxyl", "atoms_within_4_Å_of_the_defect_or_described_below,_by_their_numbers_in_this_cell,_xyz_in_Å": "H 154: 0.00 0.00 0.00; O 125: -0.68 0.40 -0.63; O 139: 0.97 -0.53 1.16; Ga 16: 0.02 2.28 -0.75; In 6: 0.47 -0.07 -2.53; In 2: -0.72 -0.18 2.54; O 87: 1.49 1.53 -1.59; Zn 61: -2.39 -0.64 -1.16; Zn 51: 0.47 -2.57 1.14; O 106: 1.00 -2.00 -2.13; Ga 9: 2.77 -0.03 1.39; O 115: -2.60 0.22 1.84; O 132: 0.57 3.06 0.80; O 121: -1.30 -2.23 2.18; O 118: -1.69 -0.61 -3.06; O 113: -2.13 2.91 0.63; Ga 18: -0.84 2.99 1.95; O 81: -0.32 1.78 3.28; O 93: -3.13 -2.08 -0.11; O 127: -3.50 0.98 -1.23; O 83: -0.38 -3.88 -0.06; O 96: -0.86 3.26 -1.98; Zn 28: 2.87 2.61 -0.67", "atoms": [{"line": "O 1s of atom 125", "is": "a hydroxyl's O", "neighbours_(and_how_many_O_each_metal_has)": "Ga at 2.01 Å (4 O), Zn at 2.07 Å (4 O), In at 2.27 Å (5 O); H at 1.013 Å", "from_the_defect_Å": 1.01, "in_the_perfect_film": "Ga at 1.87 Å (4 O), Zn at 1.94 Å (4 O), In at 2.12 Å (5 O)", "moved_from_there_Å": 0.24, "initial-state_shift_in_r²SCAN_eV": 1.06, "of_which_the_change_from_the_perfect_film_eV": 1.57, "shift_with_the_hole_eV": {"r²SCAN": 1.49, "LAK": 1.63, "HSE06": 1.55}}, {"line": "Ga 2p of atom 16", "is": "the most changed metal within 4 Å", "neighbours": "O at 1.80, 1.82, 1.85 and 2.01 Å; nearest metal Zn at 2.87 Å", "from_the_defect_Å": 2.4, "in_the_perfect_film": "O at 1.84, 1.84, 1.86 and 1.87 Å; nearest metal Ga at 2.89 Å", "moved_from_there_Å": 0.12, "initial-state_shift_in_r²SCAN_eV": 0.05, "of_which_the_change_from_the_perfect_film_eV": 0.54, "shift_with_the_hole_eV": {"r²SCAN": 0.02, "LAK": 0.08, "HSE06": 0.02}}], "other_atoms_within_4_Å": {"columns": "the atom (and its neighbours), its distance from the defect in Å, its initial-state shift in r²SCAN, and the change in that from the perfect film, in eV", "rows": ["O 139 (InGaZn) 1.61 0.46 0.47", "In 6 (5 O) 2.57 0.19 0.41", "In 2 (5 O) 2.65 0.01 0.09", "O 87 (InGaZn) 2.66 -0.40 0.28", "Zn 61 (4 O) 2.73 0.41 0.37", "Zn 51 (4 O) 2.85 0.21 0.12", "O 106 (InGaZn) 3.08 -0.16 0.09", "Ga 9 (4 O) 3.10 0.50 0.21", "O 115 (In2Zn) 3.19 -0.36 0.08", "O 132 (Ga2Zn) 3.22 -0.02 0.21", "O 121 (InGaZn2) 3.38 0.13 0.13", "O 118 (InGaZn2) 3.55 0.74 0.38", "O 113 (InGaZn) 3.66 0.00 0.25", "Ga 18 (4 O) 3.67 0.05 0.13", "O 81 (In2GaZn) 3.75 0.12 0.07", "O 93 (GaZn3) 3.76 0.26 0.06", "O 127 (InZn3) 3.84 0.31 0.17", "O 83 (GaZn3) 3.90 0.43 0.06", "O 96 (GaZn2, was GaZn3) 3.91 -0.14 0.07", "Zn 28 (4 O) 3.94 -0.60 0.13"]}, "initial-state_shifts_in_r²SCAN_of_the_cell's_83_O_other_than_a_hydroxyl's": {"mean_change_from_the_perfect_film_of_the_13_within_4_Å_eV": 0.18, "greatest_eV": {"here": 0.97, "at_the_same_sites_in_the_perfect_film": 0.93}, "number_over_+0.8_eV": {"here": 1, "at_the_same_sites_in_the_perfect_film": 2}}, "rough_addition_to_the_shifts_beside_the_defect_if_it_were_alone,_with_no_background_or_free_carriers,_as_a_point_charge_in_the_film's_calculated_static_permittivity_eV": 0.23, "mean_seconds_for_one_hole_on_16_vCPUs,_with_the_last_two_starting_from_r²SCAN's_orbitals": {"the start in PBEsol": 150, "r²SCAN": 206, "LAK": 308, "HSE06": 2496}, "run_times": ["r²SCAN ground state, with core levels and field gradients, in VASP, 2 runs (154 to 155 atoms): 414 to 651 s each on 16 vCPUs (Intel Xeon).", "single points with a core hole in r²SCAN, then LAK, then HSE06, in VASP, 2 runs (155 atoms): 2,600 to 3,722 s each on 16 vCPUs (Intel Xeon).", "LAK ground state, with core levels and field gradients, in VASP (155 atoms): 642 s on 16 vCPUs (AMD EPYC).", "HSE06 ground state, with core levels and field gradients, in VASP (155 atoms): 2,704 s on 16 vCPUs (AMD EPYC)."]}